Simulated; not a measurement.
{"formula": "La2RuPt3Si4", "space_group": "P-4m2", "property": "Mössbauer parameters", "of": {"nucleus": "99Ru"}, "method": {"name": "r²SCAN", "program": "dft", "known_error": "In our tests its isomer shifts missed 11 measured ones by 0.06 mm/s on average, of a range of 1.9."}, "notes": ["The parameters are for atoms at rest. Velocities are for the γ ray of 89.4 keV. The coupling is eQVzz, for the excited level's tabulated quadrupole moment Q of +231 mb (Stone, IAEA, INDC(NDS)-0833, 2021).", "The isomer shift is against Ru metal, from the density at the nucleus by a straight line that is fitted to the measured shifts of 11 sites. Four of those are complex ions, which we calculated in salts of our own choice. We haven't compared this nucleus's calculated couplings with measured ones.", "Spin–orbit coupling is left out, which can move the gradients at and beside Pt. In our tests it moved some heavy elements' by next to nothing, and Bi's in Bi₂Se₃ by over half."], "structure": {"cell": {"a": 4.231, "c": 10.046}, "sites": [["La", "2g", 0, 0.5, 0.256], ["Ru", "1a", 0, 0, 0], ["Pt", "1b", 0.5, 0.5, 0], ["Pt", "2g", 0, 0.5, 0.6227], ["Si", "1c", 0.5, 0.5, 0.5], ["Si", "1d", 0, 0, 0.5], ["Si", "2g", 0, 0.5, 0.874]], "relaxed_in": "r²SCAN", "starting_structure": "a calculated one from the Alexandria database"}, "values": {"sites": {"Ru": {"isomer_shift_mm_per_s": -0.4, "quadrupole_coupling_mm_per_s": -0.32, "Vzz_1e21_V_per_m2": -4.07, "asymmetry": 0, "Vzz_axis": "along c"}}}, "ground_state": {"method": "r²SCAN", "program": "dft", "energy_above_hull_meV_per_atom": 0, "magnetic_order": "none"}, "notes_on_the_results": {"notes": ["By Löwdin's projections, Ru's d orbitals hold 7.49 electrons, and dxy + dx²−y² − (dxz + dyz)/2 − dz² is −0.27, with z along the axis of Vzz. These counts move charge from anions to cations, so they compare only between sites with like neighbours, and to about 0.03 electron. A positive imbalance makes Vzz more positive, but uneven p orbitals, which aren't counted, often outweigh it."]}, "run_times": {"this_property": ["r²SCAN single point with electric field gradients (10 atoms, 2,250 k-points): 25 s on 16 vCPUs (AMD EPYC).", "r²SCAN single point with electric field gradients (10 atoms, 1,024 k-points): 47 s on 4 vCPUs (AMD EPYC).", "r²SCAN single point (10 atoms, 486 k-points): 31 s on 4 vCPUs (AMD EPYC).", "Together these used 12 vCPU-minutes."]}}